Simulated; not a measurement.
{"formula": "Nb2Ni2Ir", "space_group": "P4/mbm", "property": "optical response and colour of a metal", "method": {"name": "r²SCAN", "program": "dft", "known_error": "In our tests on 21 metals, its reflectance near 633 nm missed the measured one by 4 percentage points in the median, but by 19 to 28 in copper, TiN and AuAl₂, and in an earlier test by 38 in VN."}, "notes": ["The spectrum is that of independent particles, without local fields or spin–orbit coupling. The free electrons' damping isn't calculated, but taken as 0.1 eV. The transitions between bands are smeared by 0.1 eV, and their lifetimes, which would smooth peaks and dips, are left out.", "A reflectance is a flat surface's at normal incidence, and the colour is that of its mirror reflection in daylight. They and ε are means over polarisations. The film is free-standing and has that mean ε, and the sunlight is AM1.5G. The sphere is far smaller than the wavelength, and a value for a range is a mean over photon energy. The dip is the lowest clear local minimum from 390 to 750 nm, and its place is only rough.", "The lowest plasmon is taken as the first energy at which ε₁ rises through zero with an ε₂ under 2, or under 5 if that zero is sharp. The strongest peak of energy loss can lie far higher. Over 8 eV ε₁ often grazes zero, so the plasmon can be many eV wide, and another zero could have counted. Its energy hasn't been tested against measurement."], "structure": {"cell": {"a": 6.699, "c": 3.134}, "sites": [["Nb", "4g", 0.1772, 0.6772, 0], ["Ni", "4h", 0.3753, 0.8753, 0.5], ["Ir", "2b", 0, 0, 0.5]], "relaxed_in": "r²SCAN", "starting_structure": "a calculated one from the Alexandria database"}, "values": {"unscreened_plasma_energy_of_free_electrons_eV": 3.47, "least_unscreened_plasma_energy_over_polarisations_eV": 2.97, "polarisation_of_plasmon_and_onset": "along c", "lowest_plasmon_eV": 14.83, "interband_onset_eV": null, "reflectance_percent": {"450 nm": 58, "550 nm": 54, "633 nm": 54, "650 nm": 54}, "permittivity_at_633_nm": {"ε1": 16, "ε2": 27}, "dip_in_reflectance": {"wavelength_nm": 730, "reflectance_percent": 52}, "interband_ε2": {"0.5 eV": 37, "0.75 eV": 37, "1 eV": 34, "1.25 eV": 38, "1.5 eV": 27, "2 eV": 27, "3 eV": 30, "5 eV": 12}, "colour_CIELAB": {"L*": 79, "a*": 1, "b*": -3, "C*": 3}, "sunlight_absorbed_by_an_opaque_piece_percent": 43, "daylight_through_a_10_nm_film_percent": 15, "width_of_hyperbolic_range_eV": 0.0, "absorption_of_a_small_sphere_in_water_um2_per_um3": {"400 to 700 nm": 7.1, "700 to 1350 nm": 3.4}, "mean_interband_ε2_from_800_to_2500_nm": 35}, "ground_state": {"method": "r²SCAN", "program": "dft", "energy_above_hull_meV_per_atom": 32, "magnetic_order": "none"}, "notes_on_the_results": {"notes": ["The free electrons' plasma energy is 3.47 eV (3.0 across c and 4.3 along c). The plasmon is given for light polarised along c, where the crystal conducts best. That polarisation's ε₁ first rises through zero at 0.68 eV, but with an ε₂ of 49 that is too damped to count as a plasmon. The lowest zero that is sharp, or has little loss, is the plasmon at 14.83 eV.", "Up to 8 eV, the mean ε₂ of the transitions between bands has a local peak of 33 at 2.8 eV. For light polarised along c, the ε₂ of the transitions between bands is already over 1 at 0.3 eV, the lowest energy that is looked at, so no onset is given. A clear window, in which it stays under 1 just above the plasmon, is looked for only where the plasmon lies under 5 eV.", "At 633 nm, depending on the polarisation, it reflects 55% across c and 52% along c, a contrast of 3 points.", "The absorption of a small sphere of it in water has no strong, clear peak between 0.5 and 5 eV, but rises to 41 μm² per μm³ by 5 eV. The sphere's plasmon needs ε₁ near −3.5 and a small ε₂.", "From 1.35 eV to 1.62 eV, ε₁ is negative for one polarisation and positive for another, and that is the widest of several such stretches. But to count as hyperbolic it has to be larger in size than ε₂ in both, and no such range is 0.05 eV wide. Within that stretch it comes nearest at 1.48 eV, where ε is 16 + 25i across c and −10 + 36i along c."]}, "run_times": {"this_property": ["r²SCAN single point with independent-particle optics (10 atoms, 448 k-points, 112-point k-mesh for the optics, 176 bands, k·p interpolation between the k-points): 85 s on 4 vCPUs (AMD EPYC)."]}}